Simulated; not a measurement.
{"formula": "Ga2CrVO6", "space_group": "R3", "property": "surface energy and band edges", "of": {"face": "(1 1 -2 0)", "terminations": ["O, with 2 O at 0.23 Å beneath it as cut", "O, with 2 O at 0.21 Å beneath it as cut"]}, "method": {"name": "r²SCAN+U (U = 1 eV on Cr and 1 eV on V) on a slab, with HSE06 for the band edges that are marked so", "program": "dft", "known_error": "Magnets with a gap are untested, and on ten faces of other crystals ionisation energies were on average 0.8 eV too low in r²SCAN and 0.4 eV off in HSE06, and up to 1.7 and 1.1 too low. No slab in those tests had a U."}, "notes": ["The slab was started in the crystal's magnetic order, and no other was tried at the face.", "The band edges are the crystal's own, and leave out the face's states in the gap, which either side may hold.", "The moments are sizes, for each element's outermost atoms, however deep those lie. Each is within a sphere whose radius is about 0.4 of its atom's shortest bond, so a change in that bond at the face changes the value by that alone.", "The slab's two sides differ, so its energy and stress are their means, and any pair of numbers is in the order of the terminations.", "The slab is bare and stoichiometric. A learned potential (PET-OMat) chose its cut and starting positions, from which r²SCAN+U relaxed it, with its middle held. A reconstruction may have been missed.", "The remaining notes are on the crystal's structure and ground state.", "In our tests on oxides, the gap in r²SCAN with a U missed measured ones by 0.5 eV on average, and was about as often too wide as too narrow.", "r²SCAN+U can choose the wrong magnetic order, or give one to a crystal that really has none."], "caution": "Some of these results are doubtful; see the notes after them.", "structure": {"cell": {"a": 5.021, "c": 13.543}, "sites": [["Ga", "3a", 0, 0, 0], ["Ga", "3a", 0, 0, 0.4977], ["Cr", "3a", 0, 0, 0.7038], ["V", "3a", 0, 0, 0.2074], ["O", "9b", 0.0012, 0.3055, 0.1064], ["O", "9b", 0.0053, 0.7001, 0.6073]], "relaxed_in": "r²SCAN+U (U = 1 eV on Cr and 1 eV on V)", "starting_structure": "a calculated one from the Alexandria database", "slab": {"atoms": 70, "thickness_A": 17.6, "surface_cell": {"a": 5.37, "b": 7.35, "gamma": 84.8}}}, "values": {"mean_surface_energy_J_per_m2": 1.75, "ionisation_energy_eV": [5.96, 6.26], "electron_affinity_eV": [4.42, 4.73], "ionisation_energy_hse06_eV": [6.81, 7.11], "electron_affinity_hse06_eV": [3.7, 4.0], "filled_surface_states_above_valence_top_eV": 0.65, "mean_tensile_surface_stress_averaged_over_directions_N_per_m": 1.3, "outer_atoms_move_out_from_slab_middle_A": [{"O": -0.03}, {"O": 0.01}], "moment_within_spheres_of_topmost_atoms_μB": [{"Cr": 2.44, "V": 1.38}, {"Cr": 2.31, "V": 1.53}], "their_moment_within_spheres_in_the_crystal_μB": [{"Cr": 2.48, "V": 1.55}, {"Cr": 2.48, "V": 1.55}]}, "ground_state": {"method": "r²SCAN+U", "program": "dft", "energy_above_hull_meV_per_atom": 33, "magnetic_order": "ferromagnetic"}, "notes_on_the_results": {"notes": ["Those differ slightly, which adds to the error of any difference between the runs, and can by itself fail a check.", "In HSE06 the crystal and the slab may have their open shells in different states, so its band edges are less sure.", "The cut breaks 10.2 Ga–O (1.91 to 2.12 Å), 5.1 Cr–O (1.99 to 2.00 Å) and 5.1 V–O (1.99 to 2.05 Å) bonds per nm², for the two new faces together.", "In the slab's middle, the orbitals that have a U started from the crystal's own filling. Near its faces they went on from a thinner slab's, which had started from that too. The free atoms were slightly shaken. Some or all of the outer V ions ended in another filling than the crystal's. The outer ions' other fillings weren't searched, and one may lie lower."]}, "run_times": {"this_property": ["The learned potential PET-OMat, first guess at the structure, which DFT may not use (10 atoms): 11 s on 4 vCPUs (Intel Xeon).", "The learned potential PET-OMat, screening and relaxations of candidate slabs, 5 runs (at most 96 atoms): from 35 s (1 face) to 2.6 min (14 faces) on 16 vCPUs, summing to 8.1 min.", "r²SCAN+U single point, 19 runs (spin-polarised): from 47 s (50 atoms, 9 k-points, cell with vacuum) to 45 min (50 atoms, 121 k-points, cell with vacuum) on 16 vCPUs, summing to 2.3 h.", "r²SCAN+U single point, 5 runs (10 atoms, spin-polarised): from 28 s (108 k-points) to 49 s (112 k-points) on 4 vCPUs (Intel Xeon), summing to 3.2 min.", "r²SCAN+U single point (50 atoms, 121 k-points, spin-polarised, cell with vacuum): 1.7 h on 32 vCPUs (Intel Xeon).", "r²SCAN+U relaxation in a fixed cell, 7 runs (spin-polarised): from 17 s (10 atoms, 96 k-points, 5 steps) to 3.1 min (50 atoms, 9 k-points, cell with vacuum, 8 steps) on 16 vCPUs, summing to 10 min.", "r²SCAN+U single point with band energies (70 atoms, 24 k-points, bands at 29 k-points, spin-polarised, cell with vacuum): 6.0 min on 16 vCPUs (Intel Xeon).", "r²SCAN+U single point with band energies (10 atoms, 4×4×4 k-mesh, bands at 1 k-point, spin-polarised): 19 s on 4 vCPUs (Intel Xeon).", "HSE06 single point with band energies (10 atoms, 4×4×4 k-mesh, bands at 1 k-point, spin-polarised): 35 s on 16 vCPUs (AMD EPYC).", "HSE06 single point (50 atoms, 9 k-points, spin-polarised, cell with vacuum): 1.8 h on 16 vCPUs (Intel Xeon).", "Together these used 126 vCPU-hours.", "These runs were for 6 cuts of its faces together."]}}